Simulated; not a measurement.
{"formula": "Nb2S3", "space_group": "P2_1/m", "property": "Bader charges", "method": {"name": "r²SCAN, with Bader's analysis of the density", "program": "our DFT code", "known_error": "In our tests on over 100 crystals, our DFT code's and VASP's mean charges of an element differed by 0.01 e in the median, and by about 0.3 e at most, in perchlorates, where our DFT code's match a calculation with all the electrons."}, "notes": ["Sites are numbered by element in the order of the structure's list, and are given only where an element's atoms differ by 0.05 e or more.", "A Bader charge is not an oxidation state: in a salt it's usually smaller, and in an alloy it also counts how the atoms share the space.", "Our own script averages the atoms' charges, and gives any maximum of the density on a bond between two like atoms of a non-metal or metalloid to those atoms.", "Electrons between the atoms, as in an electride, count as an atom's unless the density has a maximum there."], "caution": "The crystal's structure or ground state is in some doubt; see the notes after the results.", "values": {"mean_charges_e": {"Nb": 1.54, "S": -1.03}, "charges_of_unlike_sites_e": {"Nb1": 1.62, "Nb2": 1.46, "S1": -1.02, "S2": -0.93, "S3": -1.14}, "mean_basin_volumes_Å3": {"Nb": 13.1, "S": 21.6}}, "structure": {"cell": {"a": 6.225, "b": 3.377, "c": 8.883, "beta": 102.77}, "sites": [["Nb", "2e", 0.1207, 0.25, 0.1362], ["Nb", "2e", 0.3145, 0.25, 0.5077], ["S", "2e", 0.5224, 0.25, 0.3031], ["S", "2e", 0.7377, 0.25, 0.0131], ["S", "2e", 0.9625, 0.25, 0.6565]], "relaxed_in": "r²SCAN", "starting_structure": "a calculated one from the Open Quantum Materials Database"}, "ground_state": {"method": "r²SCAN", "program": "our DFT code", "energy_above_hull_meV_per_atom": 80, "magnetic_order": "ferromagnetic", "kind_of_order_is_decided_in_this_method": false}, "notes_on_the_results": {"notes": ["The remaining notes are on the crystal's structure and ground state.", "The crystal lies 80 meV per atom above another structure of this formula, one from our own calculations in space group P6_322.", "The magnetic order is undecided, since the lowest states are too close to rank with confidence. DFT often gives a metal weak moments that the real one lacks, so this one's may not be real."]}, "run_times": {"this_property": ["Our DFT code, r²SCAN single point with Bader charges (10 atoms, 480 k-points, spin-polarised): 28 s on 16 vCPUs (AMD EPYC)."]}}